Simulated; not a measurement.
{"formula": "Ba2Si", "space_group": "Pnma", "property": "lattice thermal conductivity", "of": {"temperature_K": 600}, "method": {"name": "the phonons' Boltzmann equation with three-phonon, four-phonon and isotope scattering, and wave-like tunnelling between branches, on forces from r²SCAN", "program": "The DFT code, phono3py 4.13 and FourPhonon 1.3, with our own scripts for the force constants", "known_error": "In our test of r²SCAN near 300 K on 7 crystals with such strongly damped phonons, it was typically a factor of 1.4 from the measured value, and mostly too low."}, "notes": ["The conductivity is a mean over directions, for the perfect lattice as it is at 0 K, whether or not that survives to this temperature.", "The force constants were fitted to the forces in 118 randomly displaced supercells, without the long-range forces of Born charges, for which the crystal's gap in r²SCAN is too narrow.", "The strongest bonds set the cubic forces' share, which says little of a loosely held atom.", "The carriers' medians are weighted by the heat that each mode carries, and that of the free path needn't be the product of the other two. These medians follow whichever modes still carry the heat, so more scattering can raise them.", "Branches are counted from the lowest at each wavevector.", "The phonons' mesh has 637 wavevectors, and a listed mode's share of the heat is that of all its equivalent wavevectors together. The modes nearest Γ also stand for the longer waves that the mesh misses, so their shares, and those of the lowest frequencies, depend on the mesh. The four-phonon rates are sampled at random, so the lifetime and share of a mode that is scattered mostly that way can be far off.", "Tunnelling between branches is in the conductivity, and is left out of the shares of the heat and of the medians.", "The grains' walls are taken to scatter every phonon. The values by axis within one grain have the bulk crystal's tunnelling.", "An element's sites are numbered in the order in which the structure lists them.", "Wavevectors q are in the reciprocal axes of the conventional cell."], "caution": "Some of these results are doubtful; see the notes after them.", "values": {"conductivity_W_per_m_K": 0.56, "conductivity_by_axis_W_per_m_K": {"a": 0.55, "b": 0.57, "c": 0.57}, "isotopically_pure_conductivity_W_per_m_K": 0.57, "conductivity_in_100_nm_grains_W_per_m_K": 0.5, "conductivity_by_axis_within_one_100_nm_grain_W_per_m_K": {"a": 0.48, "b": 0.51, "c": 0.5}, "frequency_below_which_heat_is_carried_in_100_nm_grains_cm-1": {"50%": 34, "90%": 91}, "percent_of_heat_by_the_lowest_three_branches_in_100_nm_grains": 51, "lattice_thermal_diffusivity_mm2_per_s": 0.53, "isochoric_heat_capacity_MJ_per_m3_K": 1.07, "heat_carriers": {"median_free_path_nm": 5.8, "median_speed_km_per_s": 1.4, "median_lifetime_ps": 4.1, "percent_of_heat_capacity_that_carries_half_the_heat": 1.7}, "frequency_below_which_heat_is_carried_cm-1": {"50%": 29, "90%": 87}, "percent_of_heat_by_frequency_cm-1": {"0 to 20": 34, "20 to 40": 28, "40 to 60": 12, "60 to 80": 13, "80 to 100": 7, "100 to 120": 0, "120 to 140": 0, "140 to 160": 1, "160 to 180": 3, "over 180": 3}, "percent_of_heat_by_branch": {"1": 17, "2": 20, "3": 20, "4": 4, "5": 3, "6": 2, "7 to 36": 33}, "modes_that_carry_the_most_heat": [{"branch": 3, "at": "q = (0, 0, 1/7)", "equivalent_wavevectors": 2, "frequency_cm-1": 15, "speed_km_per_s": 3.1, "lifetime_ps": 30, "percent_of_heat": 3.1}, {"branch": 3, "at": "q = (0, 1/13, 0)", "equivalent_wavevectors": 2, "frequency_cm-1": 14, "speed_km_per_s": 2.9, "lifetime_ps": 26, "percent_of_heat": 2.4}, {"branch": 3, "at": "q = (1/7, 1/13, 1/7)", "equivalent_wavevectors": 8, "frequency_cm-1": 26, "speed_km_per_s": 2.7, "lifetime_ps": 7.4, "percent_of_heat": 2.1}, {"branch": 3, "at": "q = (1/7, 0, 1/7)", "equivalent_wavevectors": 4, "frequency_cm-1": 22, "speed_km_per_s": 2.9, "lifetime_ps": 12, "percent_of_heat": 2.1}, {"branch": 1, "at": "q = (1/7, 0, 0)", "equivalent_wavevectors": 2, "frequency_cm-1": 10, "speed_km_per_s": 1.7, "lifetime_ps": 41, "percent_of_heat": 1.7}, {"branch": 2, "at": "q = (0, 0, 1/7)", "equivalent_wavevectors": 2, "frequency_cm-1": 8, "speed_km_per_s": 1.8, "lifetime_ps": 48, "percent_of_heat": 1.6}, {"branch": 3, "at": "q = (0, 1/13, 1/7)", "equivalent_wavevectors": 4, "frequency_cm-1": 19, "speed_km_per_s": 2.7, "lifetime_ps": 11, "percent_of_heat": 1.6}, {"branch": 2, "at": "q = (1/7, 0, 0)", "equivalent_wavevectors": 2, "frequency_cm-1": 11, "speed_km_per_s": 2.0, "lifetime_ps": 29, "percent_of_heat": 1.6}], "heat_capacity_weighted_anharmonic_linewidth_percent_of_frequency": 5.9, "cubic_forces_at_classical_thermal_displacements_percent_of_harmonic": 29, "four_phonon_percent_of_heat_carrying_phonons_scattering": 18, "tunnelling_percent_of_conductivity": 24}, "structure": {"cell": {"a": 8.465, "b": 5.411, "c": 10.121}, "sites": [["Ba", "4c", 0.0189, 0.25, 0.1715], ["Ba", "4c", 0.1464, 0.25, 0.5835], ["Si", "4c", 0.2492, 0.25, 0.9003]], "relaxed_in": "r²SCAN", "starting_structure": "a calculated one from the Materials Project"}, "ground_state": {"method": "r²SCAN", "program": "dft", "energy_above_hull_meV_per_atom": 0, "magnetic_order": "none"}, "notes_on_the_results": {"notes": ["The conductivity would be 18% higher without four-phonon scattering, and unchanged in the relaxation-time approximation.", "Our own correction for the longest sound waves, which phono3py's mesh samples poorly, gives 9% of the conductivity.", "Tunnelling isn't calculated again for the mean values without four-phonon scattering, with one isotope of each element and in grains, but is held at 0.14 W/(m K).", "By the fitted force constants, the lowest optical mode at Γ is 37 cm⁻¹, moving the atoms mostly along b, with 93% of its kinetic energy on Ba (83% on Ba1 and 11% on Ba2); and the lowest mode of the waves that double the cell, at q = (0, 0, 1/2), is 23 cm⁻¹, moving the atoms mostly along b, with 93% of its kinetic energy on Ba (61% on Ba1 and 32% on Ba2). Under 40 cm⁻¹ the fit can be off by tens of cm⁻¹, and can hide a weak instability.", "At 600 K its phonons are strongly damped. Heat then also shifts their frequencies, which is left out, and can change the value by a third or more.", "A separate calculation of its harmonic spectrum, by frozen waves, found no imaginary mode at its own wavevectors.", "The remaining notes are on the crystal's structure and ground state.", "In r²SCAN, a gap as narrow as this crystal's is often half the real one, or less."]}, "run_times": {"this_property": ["Drawing of randomly displaced supercells: 2 s on 4 vCPUs (AMD EPYC).", "r²SCAN single point, 122 runs: from 13 s (36 atoms, 18 k-points) to 1.8 min (60 atoms, 32 k-points) on 16 vCPUs (AMD EPYC), summing to 73 min.", "phono3py and FourPhonon, phonon Boltzmann transport with three-phonon scattering and randomly sampled four-phonon processes, after a fit of force constants to given forces (12 atoms, 637 three-phonon q-points): 3.5 min on 16 vCPUs (AMD EPYC).", "Together these used 21 vCPU-hours."]}}